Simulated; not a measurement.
{"formula": "AlV2O4", "space_group": "I4_1/amd", "property": "magnetic ground state among collinear orders", "method": {"name": "r²SCAN", "program": "dft", "known_error": "On oxides and halides that come out as metals without a U in our tests, it told rightly whether a magnet has a net moment or is an antiferromagnet in 25 of 44, and gave moments to 32 of 38 that have no magnetic order."}, "notes": ["The moments are spins alone, and a site's is that within a sphere whose radius is about 0.4 of its atom's shortest bond.", "Without a U, r²SCAN can turn an insulating oxide or halide with moments into a metal.", "r²SCAN can give a metal moments that are too large, or that the real one lacks, and can choose the wrong order."], "caution": "Some of these results are doubtful; see the notes after them.", "structure": {"origin_choice": 2, "cell": {"a": 5.798, "c": 8.336}, "sites": [["Al", "4a", 0, 0.75, 0.125], ["V", "8d", 0, 0, 0.5], ["O", "16h", 0, -0.0009, 0.249]], "relaxed_in": "r²SCAN", "starting_structure": "a calculated one from the Materials Project"}, "values": {"magnetic_order": "antiferromagnetic", "kind_of_order_is_decided_in_this_method": true, "net_moment_μB_per_formula_unit": 0.0, "site_moments_μB": {"V": [1.77, -1.77]}, "list_of_orders": [{"order": "the ground state's order (spins opposed in half of the V–V pairs at 2.92 Å, all at 2.95 Å and all at 5.03 Å)", "energy_meV_per_magnetic_atom": -205}, {"order": "spins opposed in all of the V–V pairs at 2.92 Å, none at 2.95 Å and none at 5.03 Å", "energy_meV_per_magnetic_atom": -186}, {"order": "spins opposed in 3/4 of the V–V pairs at 2.92 Å, half at 2.95 Å and half at 5.03 Å", "energy_meV_per_magnetic_atom": -147}, {"order": "spins opposed in half of the V–V pairs at 2.92 Å, all at 2.95 Å and none at 5.03 Å", "energy_meV_per_magnetic_atom": -138}, {"order": "parallel spins", "energy_meV_per_magnetic_atom": 0}]}, "ground_state": {"method": "r²SCAN", "program": "dft", "energy_above_hull_meV_per_atom": 0}, "notes_on_the_results": {"notes": ["By their coarse meshes of k-points, the list's energies can be several meV off.", "The crystal's structure is within 0.1 Å of space group Fd-3m.", "Spins are parallel out to 2.90 Å, and opposed in all of the V–V pairs at 2.92 Å. The spins form alternating (001) layers, 2.1 Å apart.", "This is the lowest state found from nine collinear starts. The list's distances and energies, per V, are from rougher runs with fewer k-points, on the structure relaxed from parallel spins. With the two compared states relaxed and with the full k-points, this state lies 219 meV per V below parallel spins. The list leaves out further states, from −128 up.", "The starting and relaxed structures are both distorted forms of one more symmetric crystal, but about different axes of it. The given structure, and any values by direction, are those of one domain of that distortion. A mixture of domains, or warmth, could average the distortion out."]}}